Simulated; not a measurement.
{"formula": "K4Cd2SnGe", "space_group": "Amm2", "property": "refractive index and optical absorption", "method": {"name": "r²SCAN by independent particles, moved to HSE06's gap, without excitons, local fields, phonons or spin–orbit coupling", "program": "dft", "known_error": "In our tests on 54 crystals with direct gaps over 1.2 eV, it missed the refractive index measured below the gap by 3% on average, while Abbe numbers were about a quarter too high, and absorption near the edge was often only half the measured."}, "notes": ["Coordinates of k are in the reciprocal axes of the conventional cell."], "caution": "The crystal's structure or ground state is in some doubt; see the notes after the results.", "values": {"refractive_index_at_long_wavelengths": 3.36, "electronic_permittivity": 11.3, "refractive_index_at_589_nm": 3.71, "refractive_index_at_589_nm_by_polarisation": {"along a": 3.99, "along b": 2.47, "along c": 4.41}, "birefringence_at_long_wavelengths": 0.747, "birefringence_at_589_nm": 1.947, "abbe_number": null, "onset_of_direct_absorption_at_1_per_μm_eV": 0.67, "onset_above_band_gap_eV": 0.33, "onset_of_direct_absorption_at_10_per_μm_eV": 1.6, "direct_absorption_at_589_nm_per_μm": 49, "efficiency_of_an_ideal_solar_cell_0.5_μm_thick_by_direct_absorption_percent": 5.5}, "structure": {"cell": {"a": 6.376, "b": 10.737, "c": 8.363}, "sites": [["K", "4d", 0, 0.1686, 0], ["K", "4e", 0.5, 0.1739, 0.2821], ["Cd", "4c", 0.2574, 0, 0.6558], ["Sn", "2a", 0, 0, 0.3883], ["Ge", "2b", 0.5, 0, 0.9067]], "relaxed_in": "r²SCAN", "starting_structure": "a calculated one from the Open Quantum Materials Database"}, "ground_state": {"method": "r²SCAN", "program": "dft", "energy_above_hull_meV_per_atom": 2, "magnetic_order": "none"}, "notes_on_the_results": {"notes": ["Every transition is moved up by 0.14 eV, which makes the least direct gap 0.66 eV, as in HSE06. The band gap in HSE06 is 0.33 eV, and without phonons nothing is absorbed between the two.", "The transition across r²SCAN's least direct gap, at the zone-boundary point k = (0, 1, 0), is weak: its Kane energy 2|p|²/m is 0.38 eV, as a mean over polarisations (0.00 along a, 1.1 along b and 0.00 along c). The first transition at that point whose mean Kane energy is 1 eV or more lies 1.63 eV higher.", "Some polarisation reaches 1 per μm at 0.66 eV, and at 0.97 eV all of them do, a spread of 0.31 eV. By axis, it is first reached at 0.97 eV along a, 0.66 eV along b and 0.87 eV along c.", "Up to 8 eV, the mean ε₂, smoothed by 0.1 eV, has peaks of 19 at 2.3 eV and 5.6 at 4.8 eV.", "Light of 589 nm lies above the direct gap, so the index there is the real part of a complex one, which we haven't tested and which can change fast with the wavelength. The mean index doesn't rise from 656 nm to 486, where it is 4.64 and 3.19, so it has no Abbe number.", "Sunlight (AM1.5G) offers 68.3 mA/cm² above the band gap of 0.33 eV, of which a film 500 nm thick on a mirror, with no reflection at its front, absorbs 59.0 by direct transitions. With only the radiative loss of a perfect absorber with that gap, a film's efficiency would be 5.5%.", "The onsets share the error of HSE06's gap. In our tests on 27 semiconductors to which it gave under 1 eV, HSE06 missed the measured gap by 0.2 eV on average.", "The remaining notes are on the crystal's structure and ground state.", "In r²SCAN, a gap as narrow as this crystal's is often half the real one, or less."]}, "run_times": {"this_property": ["HSE06 single point with band energies, 2 runs (8 atoms, 75 k-points, bands at 5 k-points): 41 to 44 s each on 16 vCPUs (Intel Xeon).", "r²SCAN single point with independent-particle optics (8 atoms, 144 k-points, 72-point k-mesh for the optics, 101 bands, k·p interpolation between the k-points): 55 s on 4 vCPUs (AMD EPYC).", "r²SCAN single point with independent-particle optics (8 atoms, 144 k-points, 1 k-point for the optics, 15 empty bands): 58 s on 4 vCPUs (Intel Xeon).", "Together these used 30 vCPU-minutes."]}}